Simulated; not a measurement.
{"formula": "ZrSe2", "space_group": "P-3m1", "property": "relaxed structure and ground state", "method": {"name": "PBEsol", "program": "dft", "in_general": "The crystal is relaxed with density functional theory in a plane-wave PAW code, using PBEsol, a GGA functional, with spin. DFT starts from a learned potential's guess (PET-MAD or PET-OMat) where that lies near the starting structure, and from the starting structure too where the guess goes far. A few collinear magnetic orders are tried wherever a moment survives, and the relaxation keeps the starting symmetry unless such an order lowers it. All this is at 0 K, for perfectly ordered crystals, without zero-point energy, spin–orbit coupling, a Hubbard U or long-range dispersion forces."}, "values": {"volume_Å3_per_atom": 24.64, "density_g_per_cm3": 5.6, "formation_energy_eV_per_atom": -1.346, "band_gap_eV": 0.09, "least_direct_gap_eV": 1.02, "magnetic_order": "none"}, "structure": {"cell": {"a": 3.729, "c": 6.139}, "sites": [["Zr", "1a", 0, 0, 0], ["Se", "2d", "1/3", "2/3", 0.2587]], "relaxed_in": "PBEsol", "starting_structure": "a calculated one from the Materials Project", "before_relaxation": {"space_group": "P-3m1", "cell": {"a": 3.811, "c": 6.4}, "sites": [["Zr", "1a", 0, 0, 0], ["Se", "2d", "1/3", "2/3", 0.2441]]}}, "notes_on_the_results": {"notes": ["Relaxed ZrSe₂: space group P-3m1, 3 atoms in the primitive cell, 24.64 Å³ per atom, 5.60 g/cm³", "Neighbours: Zr has 6 Se at 2.68 Å [ZrSe₆ octahedron]. Se has 3 Zr at 2.68 Å. The shortest Zr–Zr distance is 3.73 Å.", "The strongest bonds, judged by their lengths, form layers, and the shortest contact between those is Se–Se at 3.66 Å.", "Formation energy: −1.346 eV per atom, from hcp Zr (space group P6_3/mmc) and trigonal Se (space group P3_121).", "Magnetism: no moments. No lower state came from starting with parallel spins.", "Band gap (PBEsol): 0.09 eV, indirect, from Γ to L. The least direct gap is 1.02 eV, at Γ."]}, "run_times": {"this_calculation": ["PBEsol single point, 4 runs (3 atoms): from 1 s (450 k-points, light settings) to 11 s (450 k-points, spin-polarised, light settings) on 4 vCPUs, summing to 17 s.", "PBEsol relaxation, 2 runs (3 atoms): 7 s (600 k-points, 5 steps) and 8 s (288 k-points, 9 steps) on 4 vCPUs (AMD EPYC).", "PBEsol relaxation (3 atoms, 3,564 k-points, 5 steps): 9 s on 16 vCPUs (AMD EPYC).", "PBEsol single point with band energies, 3 runs (3 atoms, 375 k-points): from 1 s (bands at 15 k-points) to 2 s (bands at 42 k-points) on 4 vCPUs (AMD EPYC), summing to 5 s.", "Together these used 4.9 vCPU-minutes."]}}